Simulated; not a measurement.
{"material": "amorphous Hf₀.₉Si₀.₁O₂ on Ge", "family": "amorphous insulators on silicon, germanium and other cubic channels", "design": {"channel": "Ge", "host": "Hf", "guest": "Si", "share": 0.1, "nitrogen": 0}, "what": "one periodic stack of amorphous Hf₀.₉Si₀.₁O₂ and Ge(001), with two interfaces", "formula": "Hf37Ge88O98Si4", "method": "A stack is periodic, with two abrupt interfaces on Ge(001), and has no native oxide, interlayer, hydrogen or fixed charge. The insulator has just enough extra anions to take the electrons of the faces' cut bonds. The insulator was melted and quenched between the faces by the learned potential PET-MAD, with every mass set to 25 u, under restraints that keep the channel whole, its back bonds free of anions, the anions apart and the film unpolarised. Then r²SCAN relaxed it for up to about eight steps at one k-point, with the channel's inner planes held, and lined up the two sides by the potentials at their atoms. The insulator's edges are medians over 6 cells of the glass alone, which PET-MAD quenched and r²SCAN relaxed. They are from PBE0 with 1/ε∞ of exact exchange, in one snapshot of PET-MAD's zero-point and 300 K vibrations. The channel's edges are HSE06's at r²SCAN's lattice, with the valence edge raised as spin–orbit coupling raises r²SCAN's. The code is our DFT code, but for the channel's lattice and spin–orbit shift and the glass's ε∞, which are VASP's.", "check_against_measurements": {"summary": "This method failed its check, against internal photoemission from one group on 12 channels and photoemission from seven groups on silicon. Between channels, a change in the insulator's conduction edge over the channel's valence edge was 0.68 eV off (root mean square), where 0.5 was allowed and predicting no change gives 0.70. A change of insulator was 0.69 eV off for electrons, against 0.64, and 0.87 for holes, against 0.92. Without silica, both were about twice as far off as predicting no change. Against internal photoemission, the conduction edges of insulators other than silica lay 0.5 eV too low on silicon, on average, and 0.5 eV too high on germanium. Barriers for holes were 0.7 eV too high on average, and Al₂O₃'s and HfO₂'s on silicon 0.9 to 2.3 eV too high. Nine of the alloy channels weren't compared, SiGe among them. The channel's gap, which the barrier for electrons subtracts, is unchecked, as are the density, the permittivity and the bonds.", "properties": {}}, "caveats": ["The potential feels no long-range field, and it sets where the ions near the interface end up, and so the interface's dipole. Melting eight pairs again in r²SCAN moved their mean barriers by up to 0.7 eV, and the standard errors leave that out.", "A stack has a gap if r²SCAN gives it over 0.3 eV at its one k-point. The others are averaged in, and the mean is unsound if they are the majority.", "By our own rule, a cell is partly crystallised if its cations' strongest Bragg peak is over half a perfect crystal's. Glassy ones have 0.15 to 0.4 of it, and some lie between.", "The hybrid's gaps of these glasses can miss those of real films by about 2 eV either way. Silica's is 9.9 eV against a measured 8.9 (Afanas'ev and Stesmans, 2000)."], "against_photoemission": "This very pair wasn't compared. In the check's HfO₂ on Ge, the insulator's conduction edge over the channel's valence edge is 0.52 eV above one group's measured value, and the barrier for holes is within 0.1 eV of what follows from that group's gap of the insulator. This design may miss by another amount.", "this_stack": {"electron_barrier_ev": 3.011, "hole_barrier_ev": 2.852, "r2scan_gap_at_one_k_point_ev": 0.538}, "mean_of_all_stacks": {"electron_barrier_ev": 2.826, "hole_barrier_ev": 3.035, "percent_with_a_gap": 90.0}, "partly_crystallised": false, "strongest_bragg_peak_of_the_cations": 0.304, "mean_atom_of_the_channel_faces": {"bonds_to_insulator_anions": 1.875, "bonds_to_insulator_cations": 0.0, "bonds_along_the_face": 0.125, "share_with_under_four_bonds": 0.062}, "largest_force_left_ev_angstrom": 0.187, "quench_ps": 13.8, "structure_from_learned_potential": {"lattice_angstrom": [[11.361, 0.0, 0.0], [0.0, 11.361, 0.0], [0.0, 0.0, 31.372]], "sites_fractional": [["Ge", 0.0289, 0.0279, 0.4539], ["Ge", 0.2304, 0.2437, 0.4447], ["Ge", 0.0256, 0.5051, 0.4506], ["Ge", 0.2284, 0.7285, 0.4582], ["Ge", 0.522, 0.0203, 0.4523], ["Ge", 0.7223, 0.2356, 0.4505], ["Ge", 0.5063, 0.5046, 0.4662], ["Ge", 0.7296, 0.7239, 0.4639], ["Ge", 0.1228, 0.3762, 0.399], ["Ge", 0.3785, 0.1252, 0.4068], ["Ge", 0.1278, 0.8748, 0.4105], ["Ge", 0.3791, 0.6217, 0.413], ["Ge", 0.6128, 0.3818, 0.4085], ["Ge", 0.8741, 0.1248, 0.4098], ["Ge", 0.6321, 0.8707, 0.4119], ["Ge", 0.8718, 0.6227, 0.4133], ["Ge", 0.9925, 0.2463, 0.3611], ["Ge", 0.2511, 0.9974, 0.3634], ["Ge", 0.9975, 0.7502, 0.3657], ["Ge", 0.2563, 0.5064, 0.3621], ["Ge", 0.4996, 0.252, 0.362], ["Ge", 0.7526, 0.9971, 0.3643], ["Ge", 0.4997, 0.7503, 0.3656], ["Ge", 0.7498, 0.4996, 0.3646], ["Ge", 0.125, 0.125, 0.3169], ["Ge", 0.375, 0.375, 0.3169], ["Ge", 0.125, 0.625, 0.3169], ["Ge", 0.375, 0.875, 0.3169], ["Ge", 0.625, 0.125, 0.3169], ["Ge", 0.875, 0.375, 0.3169], ["Ge", 0.625, 0.625, 0.3169], ["Ge", 0.875, 0.875, 0.3169], ["Ge", 0.0, 0.0, 0.2716], ["Ge", 0.25, 0.25, 0.2716], ["Ge", 0.0, 0.5, 0.2716], ["Ge", 0.25, 0.75, 0.2716], ["Ge", 0.5, 0.0, 0.2716], ["Ge", 0.75, 0.25, 0.2716], ["Ge", 0.5, 0.5, 0.2716], ["Ge", 0.75, 0.75, 0.2716], ["Ge", 0.125, 0.375, 0.2263], ["Ge", 0.375, 0.125, 0.2263], ["Ge", 0.125, 0.875, 0.2263], ["Ge", 0.375, 0.625, 0.2263], ["Ge", 0.625, 0.375, 0.2263], ["Ge", 0.875, 0.125, 0.2263], ["Ge", 0.625, 0.875, 0.2263], ["Ge", 0.875, 0.625, 0.2263], ["Ge", 0.0, 0.25, 0.1811], ["Ge", 0.25, 0.0, 0.1811], ["Ge", 0.0, 0.75, 0.1811], ["Ge", 0.25, 0.5, 0.1811], ["Ge", 0.5, 0.25, 0.1811], ["Ge", 0.75, 0.0, 0.1811], ["Ge", 0.5, 0.75, 0.1811], ["Ge", 0.75, 0.5, 0.1811], ["Ge", 0.125, 0.125, 0.1358], ["Ge", 0.375, 0.375, 0.1358], ["Ge", 0.125, 0.625, 0.1358], ["Ge", 0.375, 0.875, 0.1358], ["Ge", 0.625, 0.125, 0.1358], ["Ge", 0.875, 0.375, 0.1358], ["Ge", 0.625, 0.625, 0.1358], ["Ge", 0.875, 0.875, 0.1358], ["Ge", 0.008, 0.9938, 0.0886], ["Ge", 0.2499, 0.2533, 0.09], ["Ge", 0.9986, 0.5054, 0.0908], ["Ge", 0.2542, 0.7408, 0.0875], ["Ge", 0.5064, 0.9992, 0.0904], ["Ge", 0.7538, 0.2456, 0.0904], ["Ge", 0.5035, 0.4996, 0.0883], ["Ge", 0.7467, 0.7476, 0.0879], ["Ge", 0.1338, 0.3946, 0.0465], ["Ge", 0.3709, 0.1175, 0.0471], ["Ge", 0.1372, 0.8691, 0.0401], ["Ge", 0.3842, 0.6203, 0.0383], ["Ge", 0.6327, 0.3724, 0.0451], ["Ge", 0.8712, 0.1121, 0.045], ["Ge", 0.6363, 0.8866, 0.0405], ["Ge", 0.8685, 0.6133, 0.043], ["Ge", 0.0238, 0.2398, 0.012], ["Ge", 0.3038, 0.9627, 0.9967], ["Ge", 0.984, 0.7533, 0.0002], ["Ge", 0.2726, 0.474, 0.9879], ["Ge", 0.5222, 0.2226, 0.0061], ["Ge", 0.7924, 0.9721, 0.9832], ["Ge", 0.4667, 0.7976, 0.9997], ["Ge", 0.7678, 0.4642, 0.9923], ["O", 0.9985, 0.8427, 0.871], ["Hf", 0.1031, 0.7617, 0.7583], ["O", 0.374, 0.0149, 0.8137], ["O", 0.3556, 0.7782, 0.5858], ["O", 0.7891, 0.4982, 0.5698], ["O", 0.8555, 0.7029, 0.5982], ["Hf", 0.9772, 0.47, 0.7114], ["Hf", 0.3818, 0.8334, 0.7084], ["O", 0.0481, 0.1356, 0.5837], ["O", 0.9379, 0.2794, 0.8566], ["O", 0.1555, 0.6599, 0.6403], ["O", 0.349, 0.1766, 0.6489], ["O", 0.0752, 0.1158, 0.7434], ["O", 0.1297, 0.1424, 0.4684], ["Hf", 0.53, 0.5114, 0.6774], ["O", 0.8214, 0.3532, 0.9593], ["Hf", 0.7308, 0.2574, 0.6426], ["O", 0.6968, 0.4254, 0.8852], ["O", 0.2352, 0.9334, 0.8725], ["O", 0.742, 0.1679, 0.889], ["O", 0.0522, 0.1087, 0.9054], ["Hf", 0.6124, 0.1022, 0.9274], ["Hf", 0.7375, 0.3726, 0.7534], ["O", 0.6473, 0.8736, 0.7234], ["O", 0.5025, 0.4889, 0.9217], ["O", 0.6444, 0.0489, 0.7818], ["O", 0.417, 0.6509, 0.6879], ["O", 0.2906, 0.2162, 0.889], ["O", 0.8495, 0.0053, 0.7295], ["O", 0.456, 0.9536, 0.496], ["O", 0.0647, 0.788, 0.5782], ["O", 0.6087, 0.0958, 0.9936], ["O", 0.8329, 0.5308, 0.7469], ["O", 0.8224, 0.8119, 0.6704], ["Hf", 0.5936, 0.8238, 0.9001], ["O", 0.2972, 0.2226, 0.7448], ["Hf", 0.7925, 0.5484, 0.6309], ["O", 0.7119, 0.7652, 0.788], ["O", 0.8792, 0.6051, 0.8579], ["O", 0.6462, 0.658, 0.884], ["Hf", 0.2331, 0.1226, 0.6011], ["O", 0.6894, 0.4864, 0.8057], ["Hf", 0.3544, 0.9092, 0.5451], ["O", 0.1218, 0.6172, 0.4694], ["Si", 0.6459, 0.3843, 0.839], ["O", 0.6981, 0.9324, 0.9386], ["O", 0.5858, 0.2022, 0.619], ["O", 0.1315, 0.4073, 0.6833], ["Hf", 0.0017, 0.0404, 0.6926], ["O", 0.01, 0.6675, 0.9547], ["O", 0.4282, 0.8198, 0.7693], ["O", 0.5071, 0.375, 0.8409], ["O", 0.6519, 0.6426, 0.6569], ["O", 0.9073, 0.87, 0.9752], ["Hf", 0.9933, 0.765, 0.6414], ["O", 0.2318, 0.7429, 0.7144], ["O", 0.8942, 0.1543, 0.6619], ["Hf", 0.8297, 0.8337, 0.733], ["Hf", 0.4942, 0.0706, 0.6424], ["Hf", 0.8969, 0.2354, 0.9174], ["O", 0.6185, 0.6185, 0.4701], ["O", 0.5171, 0.254, 0.9501], ["Hf", 0.9976, 0.2644, 0.6263], ["O", 0.9868, 0.972, 0.5023], ["O", 0.3673, 0.4299, 0.671], ["Hf", 0.8046, 0.6239, 0.8033], ["Hf", 0.3702, 0.0598, 0.8767], ["O", 0.0365, 0.2911, 0.956], ["Hf", 0.2446, 0.0688, 0.7676], ["Hf", 0.0178, 0.9658, 0.5656], ["Si", 0.7828, 0.796, 0.5661], ["O", 0.6811, 0.9411, 0.8513], ["O", 0.2495, 0.2707, 0.5738], ["O", 0.6241, 0.1267, 0.4715], ["Hf", 0.6477, 0.8285, 0.6509], ["O", 0.8515, 0.9182, 0.5714], ["Hf", 0.9951, 0.6843, 0.8925], ["O", 0.4783, 0.8818, 0.6564], ["Hf", 0.0704, 0.9954, 0.8549], ["Hf", 0.0151, 0.2405, 0.8008], ["Hf", 0.5826, 0.8835, 0.7952], ["Si", 0.6332, 0.5372, 0.9117], ["Hf", 0.1739, 0.39, 0.5378], ["O", 0.2759, 0.9701, 0.7161], ["O", 0.9159, 0.3229, 0.7503], ["O", 0.1081, 0.3869, 0.7988], ["O", 0.2954, 0.3439, 0.957], ["O", 0.6582, 0.4228, 0.6417], ["O", 0.2177, 0.6817, 0.8023], ["O", 0.037, 0.9434, 0.6367], ["O", 0.6542, 0.8113, 0.5878], ["O", 0.321, 0.7046, 0.8793], ["O", 0.7773, 0.7532, 0.5163], ["O", 0.0282, 0.383, 0.5781], ["O", 0.9197, 0.0645, 0.821], ["O", 0.2579, 0.7776, 0.5103], ["Hf", 0.6677, 0.0638, 0.7172], ["O", 0.2008, 0.9881, 0.5556], ["O", 0.2412, 0.5355, 0.5551], ["O", 0.1468, 0.1439, 0.0029], ["O", 0.011, 0.4264, 0.4997], ["O", 0.6733, 0.0128, 0.6539], ["O", 0.3948, 0.0331, 0.589], ["O", 0.7059, 0.5641, 0.9557], ["O", 0.8368, 0.2565, 0.5895], ["O", 0.5013, 0.0808, 0.7064], ["O", 0.1322, 0.1774, 0.6581], ["O", 0.7829, 0.3048, 0.4947], ["Hf", 0.7519, 0.0943, 0.8318], ["O", 0.7071, 0.2743, 0.8104], ["O", 0.0929, 0.5834, 0.7371], ["Hf", 0.1834, 0.1895, 0.9408], ["O", 0.8822, 0.392, 0.658], ["O", 0.1582, 0.9022, 0.7947], ["Hf", 0.2513, 0.5684, 0.6968], ["O", 0.0119, 0.8499, 0.7101], ["O", 0.2493, 0.5748, 0.9458], ["O", 0.5108, 0.174, 0.878], ["O", 0.3085, 0.4697, 0.8668], ["O", 0.8371, 0.1054, 0.9578], ["O", 0.2644, 0.3412, 0.4857], ["Hf", 0.8712, 0.3728, 0.5429], ["Hf", 0.2688, 0.285, 0.6891], ["Hf", 0.2296, 0.5024, 0.806], ["O", 0.2876, 0.0434, 0.9474], ["O", 0.1488, 0.1337, 0.821], ["O", 0.9332, 0.6041, 0.6688], ["O", 0.4912, 0.9755, 0.9125], ["O", 0.3079, 0.494, 0.7515], ["O", 0.127, 0.5863, 0.8734], ["Hf", 0.2114, 0.6897, 0.58], ["O", 0.5974, 0.452, 0.728], ["O", 0.7068, 0.2393, 0.7092], ["Si", 0.2602, 0.5852, 0.8944], ["Hf", 0.3129, 0.819, 0.8297], ["Hf", 0.4301, 0.3383, 0.8975], ["O", 0.5128, 0.7528, 0.9496], ["O", 0.4896, 0.8242, 0.8462], ["O", 0.9314, 0.735, 0.7761]]}, "structure_after_r2scan": {"lattice_angstrom": [[11.361, 0.0, 0.0], [0.0, 11.361, 0.0], [0.0, 0.0, 31.372]], "sites_fractional": [["Ge", 0.0269, 0.0311, 0.4536], ["Ge", 0.2275, 0.2476, 0.4457], ["Ge", 0.0234, 0.5085, 0.4496], ["Ge", 0.2263, 0.7294, 0.4594], ["Ge", 0.5171, 0.0221, 0.4533], ["Ge", 0.7156, 0.2373, 0.4507], ["Ge", 0.5108, 0.5086, 0.4736], ["Ge", 0.7259, 0.7318, 0.4626], ["Ge", 0.1215, 0.378, 0.3992], ["Ge", 0.3763, 0.129, 0.408], ["Ge", 0.1269, 0.8766, 0.4095], ["Ge", 0.3822, 0.6168, 0.4134], ["Ge", 0.6051, 0.3881, 0.4086], ["Ge", 0.8711, 0.1279, 0.4087], ["Ge", 0.6263, 0.8743, 0.4116], ["Ge", 0.8688, 0.6256, 0.4135], ["Ge", 0.9931, 0.2473, 0.3609], ["Ge", 0.2522, 0.9995, 0.3636], ["Ge", 0.997, 0.7496, 0.3655], ["Ge", 0.2565, 0.5068, 0.3623], ["Ge", 0.4997, 0.2525, 0.3623], ["Ge", 0.7508, 0.9969, 0.3642], ["Ge", 0.4977, 0.7487, 0.3657], ["Ge", 0.7479, 0.4986, 0.365], ["Ge", 0.125, 0.125, 0.3169], ["Ge", 0.375, 0.375, 0.3169], ["Ge", 0.125, 0.625, 0.3169], ["Ge", 0.375, 0.875, 0.3169], ["Ge", 0.625, 0.125, 0.3169], ["Ge", 0.875, 0.375, 0.3169], ["Ge", 0.625, 0.625, 0.3169], ["Ge", 0.875, 0.875, 0.3169], ["Ge", 0.0, 0.0, 0.2716], ["Ge", 0.25, 0.25, 0.2716], ["Ge", 0.0, 0.5, 0.2716], ["Ge", 0.25, 0.75, 0.2716], ["Ge", 0.5, 0.0, 0.2716], ["Ge", 0.75, 0.25, 0.2716], ["Ge", 0.5, 0.5, 0.2716], ["Ge", 0.75, 0.75, 0.2716], ["Ge", 0.125, 0.375, 0.2263], ["Ge", 0.375, 0.125, 0.2263], ["Ge", 0.125, 0.875, 0.2263], ["Ge", 0.375, 0.625, 0.2263], ["Ge", 0.625, 0.375, 0.2263], ["Ge", 0.875, 0.125, 0.2263], ["Ge", 0.625, 0.875, 0.2263], ["Ge", 0.875, 0.625, 0.2263], ["Ge", 0.0, 0.25, 0.1811], ["Ge", 0.25, 0.0, 0.1811], ["Ge", 0.0, 0.75, 0.1811], ["Ge", 0.25, 0.5, 0.1811], ["Ge", 0.5, 0.25, 0.1811], ["Ge", 0.75, 0.0, 0.1811], ["Ge", 0.5, 0.75, 0.1811], ["Ge", 0.75, 0.5, 0.1811], ["Ge", 0.125, 0.125, 0.1358], ["Ge", 0.375, 0.375, 0.1358], ["Ge", 0.125, 0.625, 0.1358], ["Ge", 0.375, 0.875, 0.1358], ["Ge", 0.625, 0.125, 0.1358], ["Ge", 0.875, 0.375, 0.1358], ["Ge", 0.625, 0.625, 0.1358], ["Ge", 0.875, 0.875, 0.1358], ["Ge", 0.0038, 0.9965, 0.0879], ["Ge", 0.2476, 0.2556, 0.0906], ["Ge", 0.9988, 0.5048, 0.0921], ["Ge", 0.2501, 0.7403, 0.0878], ["Ge", 0.5021, 0.0042, 0.0914], ["Ge", 0.7488, 0.2491, 0.0897], ["Ge", 0.5023, 0.5012, 0.0887], ["Ge", 0.7485, 0.7417, 0.0892], ["Ge", 0.1419, 0.4069, 0.0476], ["Ge", 0.364, 0.1196, 0.0472], ["Ge", 0.1277, 0.8668, 0.041], ["Ge", 0.3835, 0.621, 0.0387], ["Ge", 0.6255, 0.3737, 0.0437], ["Ge", 0.8875, 0.138, 0.0436], ["Ge", 0.6213, 0.8725, 0.0469], ["Ge", 0.8676, 0.6053, 0.0433], ["Ge", 0.0357, 0.2627, 0.0107], ["Ge", 0.2921, 0.9603, 0.0017], ["Ge", 0.9791, 0.745, 0.0018], ["Ge", 0.275, 0.4803, 0.9875], ["Ge", 0.5119, 0.2255, 0.0058], ["Ge", 0.7579, 0.9405, 0.9923], ["Ge", 0.4553, 0.8001, 0.0025], ["Ge", 0.7637, 0.4628, 0.9918], ["O", 0.0079, 0.8522, 0.8702], ["Hf", 0.0865, 0.7724, 0.757], ["O", 0.379, 0.0384, 0.8049], ["O", 0.3415, 0.7872, 0.5882], ["O", 0.7818, 0.5104, 0.5675], ["O", 0.8324, 0.7212, 0.5984], ["Hf", 0.9611, 0.4829, 0.7089], ["Hf", 0.3749, 0.839, 0.71], ["O", 0.037, 0.1439, 0.5825], ["O", 0.9365, 0.3076, 0.8544], ["O", 0.1399, 0.6728, 0.6405], ["O", 0.3352, 0.1854, 0.6484], ["O", 0.0619, 0.1269, 0.7421], ["O", 0.1275, 0.1441, 0.4686], ["Hf", 0.5173, 0.5239, 0.6758], ["O", 0.8261, 0.3534, 0.9595], ["Hf", 0.719, 0.2688, 0.6422], ["O", 0.6846, 0.4343, 0.8858], ["O", 0.2382, 0.9567, 0.868], ["O", 0.7695, 0.154, 0.9001], ["O", 0.0478, 0.1209, 0.9039], ["Hf", 0.613, 0.1065, 0.9299], ["Hf", 0.7247, 0.3858, 0.7533], ["O", 0.6284, 0.8893, 0.7269], ["O", 0.4933, 0.497, 0.9242], ["O", 0.6394, 0.062, 0.7838], ["O", 0.4047, 0.6623, 0.6882], ["O", 0.3083, 0.2051, 0.8908], ["O", 0.8359, 0.0171, 0.7292], ["O", 0.4499, 0.9563, 0.4971], ["O", 0.047, 0.7952, 0.5781], ["O", 0.6063, 0.104, 0.9948], ["O", 0.8201, 0.5422, 0.7472], ["O", 0.8039, 0.8227, 0.6718], ["Hf", 0.5808, 0.8358, 0.9017], ["O", 0.2819, 0.2397, 0.7423], ["Hf", 0.7763, 0.5599, 0.6283], ["O", 0.6939, 0.7758, 0.79], ["O", 0.8652, 0.6228, 0.8584], ["O", 0.628, 0.6683, 0.8855], ["Hf", 0.2217, 0.1308, 0.6003], ["O", 0.6743, 0.499, 0.8061], ["Hf", 0.3473, 0.916, 0.5466], ["O", 0.1235, 0.6152, 0.47], ["Si", 0.6347, 0.3961, 0.8392], ["O", 0.6952, 0.9387, 0.94], ["O", 0.5735, 0.2122, 0.6195], ["O", 0.1166, 0.4198, 0.6823], ["Hf", 0.9855, 0.051, 0.6918], ["O", 0.0111, 0.6749, 0.9533], ["O", 0.4151, 0.8206, 0.7726], ["O", 0.496, 0.3807, 0.8417], ["O", 0.6346, 0.6556, 0.6537], ["O", 0.8713, 0.8407, 0.9813], ["Hf", 0.9772, 0.7758, 0.6408], ["O", 0.2217, 0.755, 0.7154], ["O", 0.8807, 0.1664, 0.6612], ["Hf", 0.8113, 0.8465, 0.7337], ["Hf", 0.4816, 0.0823, 0.6433], ["Hf", 0.9123, 0.257, 0.9118], ["O", 0.6193, 0.6235, 0.4723], ["O", 0.5127, 0.2558, 0.9484], ["Hf", 0.9854, 0.2738, 0.6249], ["O", 0.981, 0.9746, 0.5014], ["O", 0.3536, 0.4434, 0.6703], ["Hf", 0.7905, 0.6373, 0.8034], ["Hf", 0.3916, 0.0597, 0.8685], ["O", 0.0466, 0.2994, 0.9536], ["Hf", 0.239, 0.0835, 0.7646], ["Hf", 0.0072, 0.9741, 0.5649], ["Si", 0.7678, 0.8145, 0.5642], ["O", 0.6718, 0.9483, 0.8532], ["O", 0.2372, 0.2805, 0.5744], ["O", 0.621, 0.1275, 0.4723], ["Hf", 0.6358, 0.8408, 0.6477], ["O", 0.8383, 0.9353, 0.5705], ["Hf", 0.9889, 0.6944, 0.8919], ["O", 0.4685, 0.8926, 0.6577], ["Hf", 0.0674, 0.0093, 0.8518], ["Hf", 0.004, 0.2503, 0.7964], ["Hf", 0.5686, 0.9004, 0.7957], ["Si", 0.6233, 0.5468, 0.9131], ["Hf", 0.1651, 0.3999, 0.5375], ["O", 0.272, 0.9792, 0.7153], ["O", 0.9033, 0.3355, 0.7489], ["O", 0.0991, 0.3959, 0.7962], ["O", 0.2963, 0.3494, 0.9563], ["O", 0.6448, 0.4345, 0.6403], ["O", 0.1931, 0.6895, 0.8024], ["O", 0.0206, 0.9536, 0.6361], ["O", 0.6369, 0.8331, 0.5846], ["O", 0.3142, 0.7048, 0.8757], ["O", 0.77, 0.7704, 0.5148], ["O", 0.0184, 0.3914, 0.5772], ["O", 0.9057, 0.0862, 0.8233], ["O", 0.2484, 0.782, 0.5117], ["Hf", 0.6549, 0.0791, 0.7184], ["O", 0.1915, 0.992, 0.5564], ["O", 0.2299, 0.5444, 0.5574], ["O", 0.1495, 0.1572, 0.0034], ["O", 0.0048, 0.4293, 0.4986], ["O", 0.6616, 0.0234, 0.6558], ["O", 0.3856, 0.0421, 0.5891], ["O", 0.702, 0.5664, 0.956], ["O", 0.8247, 0.2684, 0.5887], ["O", 0.4901, 0.1013, 0.7069], ["O", 0.1188, 0.187, 0.657], ["O", 0.7748, 0.3108, 0.4942], ["Hf", 0.7346, 0.1084, 0.837], ["O", 0.7015, 0.287, 0.8129], ["O", 0.0746, 0.5993, 0.7336], ["Hf", 0.1886, 0.1823, 0.9406], ["O", 0.8686, 0.4039, 0.6563], ["O", 0.1496, 0.9141, 0.7935], ["Hf", 0.2365, 0.5815, 0.6961], ["O", 0.996, 0.8611, 0.7096], ["O", 0.2465, 0.5827, 0.9459], ["O", 0.5435, 0.1674, 0.8723], ["O", 0.2976, 0.4699, 0.8685], ["O", 0.8393, 0.0748, 0.9943], ["O", 0.259, 0.3452, 0.4871], ["Hf", 0.8627, 0.3824, 0.5418], ["Hf", 0.2542, 0.2986, 0.6864], ["Hf", 0.2175, 0.5112, 0.8067], ["O", 0.2658, 0.0272, 0.9519], ["O", 0.1403, 0.1477, 0.8181], ["O", 0.9137, 0.6164, 0.6668], ["O", 0.4842, 0.9896, 0.9179], ["O", 0.2919, 0.5112, 0.7518], ["O", 0.1177, 0.5898, 0.8741], ["Hf", 0.1974, 0.7008, 0.5798], ["O", 0.5875, 0.4671, 0.7266], ["O", 0.6965, 0.2531, 0.7092], ["Si", 0.2517, 0.5888, 0.8945], ["Hf", 0.2961, 0.8239, 0.8277], ["Hf", 0.4246, 0.3477, 0.899], ["O", 0.5072, 0.7642, 0.9519], ["O", 0.4659, 0.8658, 0.8502], ["O", 0.9152, 0.749, 0.7764]]}, "definitions": "The barrier for holes is the channel's valence edge less the insulator's, and that for electrons is the insulator's conduction edge less the channel's. By our own rule, the glass's valence edge passes over one filled level for every 20 anions, which in oxides usually puts it 0.2 to 0.7 eV under the highest, and with nitrogen can put it further. Its conduction edge passes over up to as many empty levels that are spread over fewer than ten atoms.", "run_times": ["r²SCAN and HSE06 on the channel's crystal in our DFT code (8 atoms): 44 s on 16 vCPUs (Intel Xeon).", "melt, quench and vibrations of the glass with PET-MAD, 6 runs (99 atoms): 1,576 to 2,757 s each on 4 vCPUs (AMD EPYC).", "r²SCAN relaxation of the glass in our DFT code, 6 runs (99 atoms): 158 to 299 s each on 16 vCPUs (AMD EPYC, Intel Xeon).", "levels of the glass in our DFT code, once with HSE06 and twice with dielectric-dependent PBE0, 6 runs (99 atoms): 419 to 753 s each on 16 vCPUs (AMD EPYC, Intel Xeon).", "melt and quench of the insulator on the channel with PET-MAD, 10 runs (227 atoms): 468 to 1,348 s each on 16 vCPUs (AMD EPYC, Intel Xeon).", "r²SCAN relaxation of the stack in our DFT code, 10 runs (227 atoms): 313 to 645 s each on 16 vCPUs (AMD EPYC, Intel Xeon)."]}